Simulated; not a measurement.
{"material": "amorphous Ta₀.₈Si₀.₂O₂.₀₆N₀.₂₃ on Si₃Ge", "family": "amorphous insulators on silicon, germanium and other cubic channels", "design": {"channel": "Si3Ge", "host": "Ta", "guest": "Si", "share": 0.2, "nitrogen": 0.1}, "what": "one periodic stack of amorphous Ta₀.₈Si₀.₂O₂.₀₆N₀.₂₃ and Si₃Ge(001), with two interfaces", "formula": "Ta28Ge24N10O85Si71", "method": "A stack is periodic, with two abrupt interfaces on Si₃Ge(001), and has no native oxide, interlayer, hydrogen or fixed charge. The insulator has just enough extra anions to take the electrons of the faces' cut bonds. The channel is an unstrained, ordered cell of eight atoms, and not a random alloy. The insulator was melted and quenched between the faces by the learned potential PET-MAD, with every mass set to 25 u, under restraints that keep the channel whole, its back bonds free of anions, the anions apart and the film unpolarised. Then r²SCAN relaxed it for up to about eight steps at one k-point, with the channel's inner planes held, and lined up the two sides by the potentials at their atoms. The insulator's edges are medians over 6 cells of the glass alone, which PET-MAD quenched and r²SCAN relaxed. They are from PBE0 with 1/ε∞ of exact exchange, in one snapshot of PET-MAD's zero-point and 300 K vibrations. The channel's edges are HSE06's at r²SCAN's lattice, with the valence edge raised as spin–orbit coupling raises r²SCAN's. The code is our DFT code, but for the channel's lattice and spin–orbit shift and the glass's ε∞, which are VASP's.", "check_against_measurements": {"summary": "This method failed its check, against internal photoemission from one group on 12 channels and photoemission from seven groups on silicon. Between channels, a change in the insulator's conduction edge over the channel's valence edge was 0.68 eV off (root mean square), where 0.5 was allowed and predicting no change gives 0.70. A change of insulator was 0.69 eV off for electrons, against 0.64, and 0.87 for holes, against 0.92. Without silica, both were about twice as far off as predicting no change. Against internal photoemission, the conduction edges of insulators other than silica lay 0.5 eV too low on silicon, on average, and 0.5 eV too high on germanium. Barriers for holes were 0.7 eV too high on average, and Al₂O₃'s and HfO₂'s on silicon 0.9 to 2.3 eV too high. Nine of the alloy channels weren't compared, SiGe among them. The channel's gap, which the barrier for electrons subtracts, is unchecked, as are the density, the permittivity and the bonds.", "properties": {}}, "caveats": ["The potential feels no long-range field, and it sets where the ions near the interface end up, and so the interface's dipole. Melting eight pairs again in r²SCAN moved their mean barriers by up to 0.7 eV, and the standard errors leave that out.", "A stack has a gap if r²SCAN gives it over 0.3 eV at its one k-point. The others are averaged in, and the mean is unsound if they are the majority.", "By our own rule, a cell is partly crystallised if its cations' strongest Bragg peak is over half a perfect crystal's. Glassy ones have 0.15 to 0.4 of it, and some lie between.", "The hybrid's gaps of these glasses can miss those of real films by about 2 eV either way. Silica's is 9.9 eV against a measured 8.9 (Afanas'ev and Stesmans, 2000)."], "against_photoemission": "This very pair wasn't compared. In the check's Ta₂O₅ on Si, the barrier for holes is 0.53 eV above one group's measured value. Nitrogen moves the valence edge, and this design may miss by another amount.", "this_stack": {"electron_barrier_ev": 0.804, "hole_barrier_ev": 3.472, "r2scan_gap_at_one_k_point_ev": 1.053}, "mean_of_all_stacks": {"electron_barrier_ev": 0.597, "hole_barrier_ev": 3.68, "percent_with_a_gap": 70.0}, "partly_crystallised": false, "strongest_bragg_peak_of_the_cations": 0.266, "mean_atom_of_the_channel_faces": {"bonds_to_insulator_anions": 2.0, "bonds_to_insulator_cations": 0.0, "bonds_along_the_face": 0.0, "share_with_under_four_bonds": 0.0}, "largest_force_left_ev_angstrom": 0.034, "quench_ps": 13.8, "structure_from_learned_potential": {"lattice_angstrom": [[10.99, 0.0, 0.0], [0.0, 10.99, 0.0], [0.0, 0.0, 33.381]], "sites_fractional": [["Si", 0.0201, 0.0046, 0.4103], ["Si", 0.2168, 0.2203, 0.4138], ["Si", 0.9825, 0.4695, 0.4006], ["Si", 0.2627, 0.7605, 0.4065], ["Si", 0.4528, 0.9773, 0.4149], ["Si", 0.7787, 0.27, 0.4152], ["Si", 0.516, 0.5325, 0.4163], ["Si", 0.7285, 0.7295, 0.4134], ["Ge", 0.125, 0.3558, 0.3658], ["Si", 0.367, 0.1255, 0.3726], ["Ge", 0.1216, 0.8684, 0.3673], ["Si", 0.3802, 0.6239, 0.3698], ["Ge", 0.6163, 0.3701, 0.3778], ["Si", 0.8726, 0.119, 0.3737], ["Ge", 0.6135, 0.875, 0.3757], ["Si", 0.8707, 0.6267, 0.3703], ["Si", 0.9913, 0.238, 0.3277], ["Ge", 0.2497, 0.0013, 0.3283], ["Si", 0.9944, 0.7453, 0.3283], ["Ge", 0.2513, 0.4975, 0.3293], ["Si", 0.4965, 0.2478, 0.3321], ["Ge", 0.7445, 0.9971, 0.3318], ["Si", 0.5003, 0.7506, 0.3292], ["Ge", 0.7437, 0.4956, 0.3307], ["Si", 0.1236, 0.1264, 0.2881], ["Si", 0.3764, 0.3736, 0.2881], ["Si", 0.1236, 0.6264, 0.2881], ["Si", 0.3764, 0.8736, 0.2881], ["Si", 0.6236, 0.1264, 0.2881], ["Si", 0.8764, 0.3736, 0.2881], ["Si", 0.6236, 0.6264, 0.2881], ["Si", 0.8764, 0.8736, 0.2881], ["Si", 0.9986, 0.0014, 0.2478], ["Si", 0.2514, 0.2486, 0.2478], ["Si", 0.9986, 0.5014, 0.2478], ["Si", 0.2514, 0.7486, 0.2478], ["Si", 0.4986, 0.0014, 0.2478], ["Si", 0.7514, 0.2486, 0.2478], ["Si", 0.4986, 0.5014, 0.2478], ["Si", 0.7514, 0.7486, 0.2478], ["Ge", 0.1236, 0.3736, 0.2067], ["Si", 0.3764, 0.1264, 0.2067], ["Ge", 0.1236, 0.8736, 0.2067], ["Si", 0.3764, 0.6264, 0.2067], ["Ge", 0.6236, 0.3736, 0.2067], ["Si", 0.8764, 0.1264, 0.2067], ["Ge", 0.6236, 0.8736, 0.2067], ["Si", 0.8764, 0.6264, 0.2067], ["Si", 0.9986, 0.2486, 0.1646], ["Ge", 0.2514, 0.0014, 0.1646], ["Si", 0.9986, 0.7486, 0.1646], ["Ge", 0.2514, 0.5014, 0.1646], ["Si", 0.4986, 0.2486, 0.1646], ["Ge", 0.7514, 0.0014, 0.1646], ["Si", 0.4986, 0.7486, 0.1646], ["Ge", 0.7514, 0.5014, 0.1646], ["Si", 0.1236, 0.1264, 0.1235], ["Si", 0.3764, 0.3736, 0.1235], ["Si", 0.1236, 0.6264, 0.1235], ["Si", 0.3764, 0.8736, 0.1235], ["Si", 0.6236, 0.1264, 0.1235], ["Si", 0.8764, 0.3736, 0.1235], ["Si", 0.6236, 0.6264, 0.1235], ["Si", 0.8764, 0.8736, 0.1235], ["Si", 0.9953, 0.0061, 0.0825], ["Si", 0.2535, 0.2513, 0.0825], ["Si", 0.9979, 0.5009, 0.0825], ["Si", 0.2513, 0.7498, 0.0834], ["Si", 0.4991, 0.0031, 0.0823], ["Si", 0.7518, 0.2546, 0.0838], ["Si", 0.4942, 0.5012, 0.0836], ["Si", 0.7524, 0.7535, 0.083], ["Ge", 0.1258, 0.3756, 0.0413], ["Si", 0.3871, 0.1376, 0.0406], ["Ge", 0.1192, 0.8715, 0.0436], ["Si", 0.3801, 0.6318, 0.0421], ["Ge", 0.6208, 0.3761, 0.0439], ["Si", 0.8868, 0.1489, 0.0417], ["Ge", 0.6264, 0.8779, 0.0409], ["Si", 0.8797, 0.6337, 0.0423], ["Si", 0.0371, 0.2373, 0.9948], ["Ge", 0.2401, 0.0157, 0.0056], ["Si", 0.0183, 0.7362, 0.9989], ["Ge", 0.231, 0.5266, 1.0], ["Si", 0.5292, 0.2415, 0.9967], ["Ge", 0.7409, 0.0386, 0.0042], ["Si", 0.523, 0.7306, 0.0008], ["Ge", 0.7204, 0.5337, 0.006], ["O", 0.627, 0.9496, 0.5115], ["O", 0.0675, 0.4731, 0.7746], ["O", 0.5622, 0.4029, 0.5973], ["O", 0.5638, 0.8935, 0.9024], ["Ta", 0.7021, 0.9272, 0.8654], ["O", 0.6561, 0.6189, 0.5929], ["O", 0.4384, 0.8051, 0.9687], ["O", 0.2065, 0.1874, 0.5514], ["N", 0.2253, 0.7835, 0.5872], ["N", 0.6908, 0.5997, 0.7873], ["N", 0.3838, 0.1411, 0.8021], ["O", 0.2354, 0.6301, 0.8109], ["Ta", 0.8056, 0.8159, 0.7103], ["O", 0.0951, 0.9678, 0.8066], ["Ta", 0.4457, 0.9767, 0.5133], ["N", 0.8711, 0.881, 0.5345], ["Si", 0.6192, 0.5032, 0.5657], ["O", 0.8204, 0.6432, 0.7214], ["O", 0.4385, 0.8092, 0.5324], ["Ta", 0.8278, 0.4677, 0.9133], ["O", 0.1933, 0.694, 0.443], ["Ta", 0.589, 0.747, 0.6255], ["O", 0.2473, 0.036, 0.6133], ["O", 0.9975, 0.5078, 0.9103], ["Ta", 0.4026, 0.8762, 0.9182], ["O", 0.4707, 0.0135, 0.7051], ["O", 0.964, 0.7954, 0.6845], ["O", 0.1087, 0.4485, 0.5153], ["O", 0.5237, 0.558, 0.5337], ["O", 0.1168, 0.7608, 0.7503], ["O", 0.6679, 0.8782, 0.5953], ["O", 0.7543, 0.6038, 0.8866], ["O", 0.9883, 0.938, 0.4531], ["O", 0.0194, 0.3055, 0.9525], ["O", 0.4734, 0.2909, 0.8688], ["O", 0.8991, 0.9147, 0.7471], ["O", 0.7889, 0.7914, 0.4532], ["Ta", 0.8019, 0.6311, 0.8322], ["O", 0.4751, 0.3141, 0.958], ["O", 0.6251, 0.1367, 0.9827], ["O", 0.6335, 0.3032, 0.7943], ["Ta", 0.4876, 0.3028, 0.6353], ["O", 0.7843, 0.3333, 0.8893], ["O", 0.3257, 0.7501, 0.8898], ["Si", 0.0947, 0.7506, 0.701], ["N", 0.6211, 0.6357, 0.9817], ["O", 0.7607, 0.1396, 0.5522], ["O", 0.4541, 0.8746, 0.793], ["O", 0.9652, 0.8099, 0.9604], ["Ta", 0.9432, 0.8985, 0.8004], ["O", 0.557, 0.2544, 0.5117], ["O", 0.7247, 0.4265, 0.542], ["O", 0.6188, 0.5011, 0.7163], ["O", 0.8664, 0.2417, 0.7948], ["O", 0.269, 0.9451, 0.5094], ["O", 0.2552, 0.0194, 0.7526], ["Ta", 0.3895, 0.3806, 0.9119], ["Ta", 0.1765, 0.5916, 0.7582], ["Ta", 0.4606, 0.5557, 0.7038], ["Ta", 0.2005, 0.0866, 0.9107], ["Si", 0.9249, 0.932, 0.9358], ["Ta", 0.281, 0.8756, 0.6294], ["O", 0.1718, 0.1187, 0.856], ["O", 0.8236, 0.9882, 0.8281], ["O", 0.4474, 0.5081, 0.4593], ["Si", 0.3102, 0.1295, 0.581], ["O", 0.4599, 0.5303, 0.8973], ["O", 0.8272, 0.8896, 0.9012], ["O", 0.5867, 0.1854, 0.6586], ["Si", 0.7382, 0.5426, 0.7431], ["O", 0.4708, 0.0379, 0.4588], ["O", 0.1992, 0.8281, 0.6762], ["N", 0.2531, 0.4569, 0.8742], ["O", 0.3459, 0.0108, 0.8877], ["O", 0.7637, 0.2385, 0.4635], ["Si", 0.7558, 0.2903, 0.7665], ["Ta", 0.199, 0.1085, 0.8008], ["Ta", 0.1243, 0.3871, 0.9077], ["O", 0.3587, 0.3991, 0.5254], ["O", 0.6286, 0.6254, 0.427], ["Ta", 0.5664, 0.7342, 0.785], ["O", 0.5894, 0.0836, 0.7643], ["O", 0.4495, 0.8544, 0.6301], ["O", 0.9401, 0.6346, 0.4838], ["O", 0.1271, 0.6068, 0.6999], ["O", 0.8896, 0.4833, 0.8292], ["O", 0.2583, 0.4655, 0.9513], ["Ta", 0.6313, 0.0893, 0.7067], ["O", 0.042, 0.0017, 0.9171], ["O", 0.6138, 0.0751, 0.8524], ["O", 0.3207, 0.5189, 0.737], ["O", 0.8762, 0.3806, 0.4179], ["O", 0.1133, 0.2421, 0.7841], ["N", 0.9264, 0.7419, 0.8217], ["O", 0.1288, 0.1217, 0.9845], ["O", 0.349, 0.2428, 0.6116], ["Ta", 0.2174, 0.3144, 0.5123], ["O", 0.3593, 0.8621, 0.4238], ["Ta", 0.9899, 0.3541, 0.8095], ["O", 0.2817, 0.974, 0.9542], ["Ta", 0.7113, 0.2682, 0.5168], ["O", 0.0719, 0.4962, 0.4381], ["N", 0.2387, 0.2711, 0.4605], ["Ta", 0.7348, 0.9647, 0.5521], ["O", 0.4801, 0.6926, 0.7371], ["O", 0.7389, 0.9765, 0.6888], ["O", 0.0981, 0.7632, 0.5098], ["O", 0.6898, 0.7586, 0.6671], ["O", 0.8414, 0.0194, 0.9628], ["Si", 0.41, 0.5237, 0.5058], ["Ta", 0.532, 0.1996, 0.8263], ["O", 0.6683, 0.7885, 0.8355], ["Ta", 0.4245, 0.009, 0.7611], ["O", 0.7352, 0.2164, 0.7255], ["Ta", 0.9286, 0.8135, 0.4873], ["O", 0.045, 0.3187, 0.8604], ["O", 0.4706, 0.6306, 0.8219], ["O", 0.1202, 0.6392, 0.9848], ["O", 0.6789, 0.8225, 0.7511], ["N", 0.4322, 0.0769, 0.5574], ["O", 0.8131, 0.4187, 0.7511], ["O", 0.292, 0.6178, 0.5097], ["N", 0.2465, 0.2487, 0.9194], ["O", 0.1192, 0.1091, 0.42], ["Ta", 0.3421, 0.6059, 0.8575], ["O", 0.4731, 0.6309, 0.6539], ["Ta", 0.1067, 0.5941, 0.482], ["Ta", 0.2639, 0.7887, 0.5326], ["O", 0.7889, 0.446, 0.9671], ["O", 0.4313, 0.3916, 0.6769]]}, "structure_after_r2scan": {"lattice_angstrom": [[10.99, 0.0, 0.0], [0.0, 10.99, 0.0], [0.0, 0.0, 33.381]], "sites_fractional": [["Si", 0.0202, 0.0069, 0.41], ["Si", 0.2162, 0.2208, 0.4124], ["Si", 0.9817, 0.4718, 0.3993], ["Si", 0.2638, 0.7622, 0.4072], ["Si", 0.455, 0.9783, 0.4133], ["Si", 0.7814, 0.2744, 0.4144], ["Si", 0.5156, 0.5326, 0.4158], ["Si", 0.7267, 0.7283, 0.4129], ["Ge", 0.1236, 0.3567, 0.3651], ["Si", 0.3681, 0.1266, 0.3723], ["Ge", 0.1208, 0.8681, 0.3681], ["Si", 0.3784, 0.6242, 0.3703], ["Ge", 0.6167, 0.3707, 0.3782], ["Si", 0.8728, 0.1209, 0.3739], ["Ge", 0.615, 0.8754, 0.3754], ["Si", 0.87, 0.6286, 0.3704], ["Si", 0.9912, 0.2377, 0.3271], ["Ge", 0.2495, 0.0011, 0.3282], ["Si", 0.9945, 0.7457, 0.328], ["Ge", 0.2515, 0.4981, 0.3289], ["Si", 0.4975, 0.2484, 0.3315], ["Ge", 0.746, 0.9981, 0.3313], ["Si", 0.4995, 0.7501, 0.3292], ["Ge", 0.7438, 0.4962, 0.3305], ["Si", 0.1236, 0.1264, 0.2881], ["Si", 0.3764, 0.3736, 0.2881], ["Si", 0.1236, 0.6264, 0.2881], ["Si", 0.3764, 0.8736, 0.2881], ["Si", 0.6236, 0.1264, 0.2881], ["Si", 0.8764, 0.3736, 0.2881], ["Si", 0.6236, 0.6264, 0.2881], ["Si", 0.8764, 0.8736, 0.2881], ["Si", 0.9986, 0.0014, 0.2478], ["Si", 0.2514, 0.2486, 0.2478], ["Si", 0.9986, 0.5014, 0.2478], ["Si", 0.2514, 0.7486, 0.2478], ["Si", 0.4986, 0.0014, 0.2478], ["Si", 0.7514, 0.2486, 0.2478], ["Si", 0.4986, 0.5014, 0.2478], ["Si", 0.7514, 0.7486, 0.2478], ["Ge", 0.1236, 0.3736, 0.2067], ["Si", 0.3764, 0.1264, 0.2067], ["Ge", 0.1236, 0.8736, 0.2067], ["Si", 0.3764, 0.6264, 0.2067], ["Ge", 0.6236, 0.3736, 0.2067], ["Si", 0.8764, 0.1264, 0.2067], ["Ge", 0.6236, 0.8736, 0.2067], ["Si", 0.8764, 0.6264, 0.2067], ["Si", 0.9986, 0.2486, 0.1646], ["Ge", 0.2514, 0.0014, 0.1646], ["Si", 0.9986, 0.7486, 0.1646], ["Ge", 0.2514, 0.5014, 0.1646], ["Si", 0.4986, 0.2486, 0.1646], ["Ge", 0.7514, 0.0014, 0.1646], ["Si", 0.4986, 0.7486, 0.1646], ["Ge", 0.7514, 0.5014, 0.1646], ["Si", 0.1236, 0.1264, 0.1235], ["Si", 0.3764, 0.3736, 0.1235], ["Si", 0.1236, 0.6264, 0.1235], ["Si", 0.3764, 0.8736, 0.1235], ["Si", 0.6236, 0.1264, 0.1235], ["Si", 0.8764, 0.3736, 0.1235], ["Si", 0.6236, 0.6264, 0.1235], ["Si", 0.8764, 0.8736, 0.1235], ["Si", 0.997, 0.0045, 0.0825], ["Si", 0.2541, 0.2505, 0.0827], ["Si", 0.9991, 0.4991, 0.0826], ["Si", 0.2526, 0.7479, 0.0832], ["Si", 0.5016, 0.0006, 0.0825], ["Si", 0.7534, 0.253, 0.0835], ["Si", 0.4949, 0.4994, 0.0834], ["Si", 0.7534, 0.7525, 0.083], ["Ge", 0.1269, 0.3732, 0.0408], ["Si", 0.3878, 0.1353, 0.0411], ["Ge", 0.1201, 0.8697, 0.043], ["Si", 0.3817, 0.6301, 0.0412], ["Ge", 0.6222, 0.3744, 0.0434], ["Si", 0.8885, 0.1451, 0.0409], ["Ge", 0.6268, 0.8747, 0.0403], ["Si", 0.8794, 0.6295, 0.0424], ["Si", 0.0398, 0.2324, 0.9948], ["Ge", 0.2442, 0.0124, 0.0067], ["Si", 0.0189, 0.7309, 0.0001], ["Ge", 0.2328, 0.5236, 0.0], ["Si", 0.5298, 0.2364, 0.9978], ["Ge", 0.7417, 0.0343, 0.0048], ["Si", 0.5278, 0.7251, 0.0003], ["Ge", 0.7228, 0.5304, 0.0055], ["O", 0.6195, 0.9361, 0.5102], ["O", 0.08, 0.4582, 0.776], ["O", 0.565, 0.3986, 0.5979], ["O", 0.5674, 0.8844, 0.8976], ["Ta", 0.7151, 0.9112, 0.8622], ["O", 0.6515, 0.6167, 0.5921], ["O", 0.4461, 0.8023, 0.9678], ["O", 0.2039, 0.1823, 0.5503], ["N", 0.2265, 0.7801, 0.5881], ["N", 0.6943, 0.5823, 0.7855], ["N", 0.3885, 0.1223, 0.8046], ["O", 0.2407, 0.6311, 0.8106], ["Ta", 0.8028, 0.8056, 0.7095], ["O", 0.105, 0.943, 0.8114], ["Ta", 0.4392, 0.9711, 0.5109], ["N", 0.8626, 0.8801, 0.533], ["Si", 0.6182, 0.4988, 0.5654], ["O", 0.819, 0.6312, 0.7185], ["O", 0.4322, 0.8038, 0.5315], ["Ta", 0.8345, 0.449, 0.9145], ["O", 0.1975, 0.7044, 0.4462], ["Ta", 0.5848, 0.7448, 0.6246], ["O", 0.2477, 0.0337, 0.6123], ["O", 0.0027, 0.5006, 0.9092], ["Ta", 0.4106, 0.8681, 0.917], ["O", 0.4744, 0.9961, 0.7075], ["O", 0.9616, 0.7844, 0.6829], ["O", 0.1021, 0.4442, 0.5125], ["O", 0.5202, 0.5509, 0.5337], ["O", 0.0976, 0.7566, 0.7522], ["O", 0.6616, 0.875, 0.595], ["O", 0.7602, 0.5812, 0.8862], ["O", 0.9865, 0.94, 0.453], ["O", 0.0231, 0.3007, 0.952], ["O", 0.4841, 0.2752, 0.8672], ["O", 0.9005, 0.9015, 0.7457], ["O", 0.785, 0.7926, 0.4527], ["Ta", 0.8048, 0.6073, 0.8315], ["O", 0.4776, 0.3063, 0.9576], ["O", 0.625, 0.1317, 0.9833], ["O", 0.6442, 0.2948, 0.7934], ["Ta", 0.4865, 0.2988, 0.6352], ["O", 0.7932, 0.3138, 0.8907], ["O", 0.3326, 0.7386, 0.8901], ["Si", 0.0918, 0.7493, 0.7018], ["N", 0.6237, 0.6294, 0.9797], ["O", 0.7519, 0.1359, 0.5498], ["O", 0.4684, 0.8611, 0.7967], ["O", 0.9616, 0.8011, 0.9614], ["Ta", 0.9651, 0.8625, 0.7958], ["O", 0.5525, 0.2599, 0.5108], ["O", 0.7256, 0.4255, 0.5419], ["O", 0.6162, 0.491, 0.7142], ["O", 0.8771, 0.2288, 0.7927], ["O", 0.2633, 0.9378, 0.5082], ["O", 0.2596, 0.9931, 0.7568], ["Ta", 0.3985, 0.3619, 0.9097], ["Ta", 0.1784, 0.5854, 0.76], ["Ta", 0.458, 0.5493, 0.7033], ["Ta", 0.2011, 0.0782, 0.9145], ["Si", 0.924, 0.923, 0.9368], ["Ta", 0.277, 0.8746, 0.6305], ["O", 0.1677, 0.1075, 0.8588], ["O", 0.8391, 0.9488, 0.8239], ["O", 0.4459, 0.5063, 0.459], ["Si", 0.3093, 0.1258, 0.5792], ["O", 0.4641, 0.5165, 0.8962], ["O", 0.8332, 0.8779, 0.9003], ["O", 0.5813, 0.1795, 0.66], ["Si", 0.7385, 0.5293, 0.7404], ["O", 0.4706, 0.0388, 0.4578], ["O", 0.1943, 0.8328, 0.6783], ["N", 0.2587, 0.4478, 0.8724], ["O", 0.3416, 0.0008, 0.8885], ["O", 0.7591, 0.2384, 0.4621], ["Si", 0.7659, 0.2788, 0.7654], ["Ta", 0.2045, 0.0881, 0.8052], ["Ta", 0.1326, 0.3868, 0.9097], ["O", 0.3533, 0.3947, 0.5248], ["O", 0.6273, 0.6253, 0.4277], ["Ta", 0.5703, 0.716, 0.786], ["O", 0.5858, 0.0818, 0.7652], ["O", 0.4449, 0.8517, 0.6315], ["O", 0.9382, 0.6342, 0.4798], ["O", 0.1384, 0.6096, 0.7013], ["O", 0.8888, 0.4592, 0.8261], ["O", 0.2564, 0.4618, 0.9501], ["Ta", 0.6303, 0.0804, 0.7064], ["O", 0.0437, 0.9915, 0.9195], ["O", 0.6343, 0.0638, 0.8488], ["O", 0.321, 0.512, 0.7385], ["O", 0.8802, 0.3839, 0.4203], ["O", 0.1228, 0.2201, 0.7854], ["N", 0.9345, 0.7091, 0.8187], ["O", 0.1351, 0.1195, 0.9826], ["O", 0.3522, 0.2382, 0.6096], ["Ta", 0.2127, 0.3109, 0.511], ["O", 0.3619, 0.8642, 0.4233], ["Ta", 0.0026, 0.3367, 0.8101], ["O", 0.2901, 0.9704, 0.9556], ["Ta", 0.7074, 0.2685, 0.5154], ["O", 0.0805, 0.5067, 0.4339], ["N", 0.2388, 0.2753, 0.4591], ["Ta", 0.725, 0.9615, 0.5507], ["O", 0.4817, 0.6844, 0.7375], ["O", 0.7364, 0.9668, 0.6882], ["O", 0.0903, 0.7564, 0.5121], ["O", 0.6871, 0.7505, 0.666], ["O", 0.8357, 0.0101, 0.9618], ["Si", 0.4071, 0.5184, 0.5053], ["Ta", 0.5448, 0.1843, 0.8239], ["O", 0.6769, 0.7649, 0.8355], ["Ta", 0.4275, 0.9908, 0.7635], ["O", 0.7424, 0.1982, 0.7258], ["Ta", 0.9259, 0.8133, 0.486], ["O", 0.0535, 0.3113, 0.8614], ["O", 0.4743, 0.6097, 0.8204], ["O", 0.1206, 0.6349, 0.9849], ["O", 0.6819, 0.8082, 0.7511], ["N", 0.4301, 0.0717, 0.555], ["O", 0.8153, 0.4059, 0.7466], ["O", 0.2895, 0.6121, 0.5109], ["N", 0.2541, 0.2425, 0.9182], ["O", 0.1202, 0.1095, 0.4209], ["Ta", 0.3483, 0.5944, 0.8583], ["O", 0.468, 0.6273, 0.654], ["Ta", 0.1041, 0.5929, 0.4807], ["Ta", 0.2586, 0.7826, 0.5327], ["O", 0.7913, 0.4344, 0.968], ["O", 0.424, 0.3873, 0.6758]]}, "definitions": "The barrier for holes is the channel's valence edge less the insulator's, and that for electrons is the insulator's conduction edge less the channel's. By our own rule, the glass's valence edge passes over one filled level for every 20 anions, which in oxides usually puts it 0.2 to 0.7 eV under the highest, and with nitrogen can put it further. Its conduction edge passes over up to as many empty levels that are spread over fewer than ten atoms.", "run_times": ["r²SCAN and HSE06 on the channel's crystal in our DFT code (8 atoms): 120 s on 16 vCPUs (Intel Xeon).", "melt, quench and vibrations of the glass with PET-MAD, 6 runs (102 atoms): 837 to 2,651 s each on 4 vCPUs (AMD EPYC, Intel Xeon).", "r²SCAN relaxation of the glass in our DFT code, 6 runs (102 atoms): 192 to 663 s each on 16 vCPUs (AMD EPYC, Intel Xeon).", "levels of the glass in our DFT code, once with HSE06 and twice with dielectric-dependent PBE0, 6 runs (102 atoms): 224 to 734 s each on 16 vCPUs (AMD EPYC, Intel Xeon).", "melt and quench of the insulator on the channel with PET-MAD, 10 runs (218 atoms): 1,091 to 1,811 s each on 16 vCPUs (AMD EPYC).", "r²SCAN relaxation of the stack in our DFT code, 10 runs (218 atoms): 218 to 512 s each on 16 vCPUs (AMD EPYC, Intel Xeon)."]}